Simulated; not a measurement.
{"formula": "Ni3Cu", "space_group": "P-6m2", "property": "plasma frequency and Fermi velocity", "method": {"name": "r²SCAN", "program": "The DFT code and BoltzTraP2 26.3.1", "known_error": "In our tests on 28 metals, its plasma frequencies missed the measured ones by 13% in the median and were mostly too high, most of all in the magnets Fe and FeSn, at 1.7 and 2.6 times the measured."}, "notes": ["BoltzTraP2 interpolated the bands from 532 irreducible k-points. The sums over the Fermi surface are at 300 K, without spin–orbit coupling. The plasma frequency is Drude's, unscreened. All electrons are taken to have one mean free path λ, which isn't calculated. Correlations that make electrons heavier are left out.", "These are the figures of the magnetic order that is given, and can change much with that order.", "The remaining notes are on the crystal's structure and ground state.", "r²SCAN can give a metal moments that are too large, or that the real one lacks, and can choose the wrong order."], "caution": "The crystal's structure or ground state is in some doubt; see the notes after the results.", "structure": {"cell": {"a": 2.468, "c": 8.165}, "sites": [["Ni", "1a", 0, 0, 0], ["Ni", "2h", "1/3", "2/3", 0.2452], ["Cu", "1b", 0, 0, 0.5]], "relaxed_in": "r²SCAN", "starting_structure": "a calculated one from the Alexandria database"}, "values": {"plasma_frequency_eV": 4.98, "rms_fermi_velocity_1e5_m_per_s": 3.84, "resistivity_times_mean_free_path_1e-16_ohm_m2": 8.54, "lowest_plasma_frequency_eV": 3.5, "highest_plasma_frequency_eV": 5.57, "resistivity_times_mean_free_path_along_best_axis_1e-16_ohm_m2": 6.75, "resistivity_times_mean_free_path_along_worst_axis_1e-16_ohm_m2": 18.2}, "ground_state": {"method": "r²SCAN", "program": "dft", "energy_above_hull_meV_per_atom": 48, "magnetic_order": "antiferromagnetic", "kind_of_order_is_decided_in_this_method": false}, "notes_on_the_results": {"notes": ["The plasma frequency is 5.57 eV in the ab plane and 3.50 along c, with a root mean square of 4.98. On their own k-mesh, these sums have 0.69 states per eV and atom at the Fermi level.", "The resistivity times λ is 6.75 × 10⁻¹⁶ Ω m² in the ab plane and 18.2 along c, with a harmonic mean of 8.54.", "The remaining notes are on the crystal's structure and ground state.", "Another structure of this formula, one from Alexandria in space group R-3m, lies 22 meV per atom below the crystal.", "The magnetic order is undecided, since the lowest states are too close to rank with confidence."]}, "run_times": {"this_property": ["r²SCAN single point with band energies, 6 runs (8 atoms, 2,916 k-points, spin-polarised): from 36 s (bands at 80 k-points) to 56 s (bands at 320 k-points) on 16 vCPUs (AMD EPYC), summing to 4.7 min.", "BoltzTraP2, band interpolation and Boltzmann transport, 3 runs (8 atoms): from 18 s (26 bands, 80 irreducible k-points) to 28 s (28 bands, 532 irreducible k-points) on 4 vCPUs (AMD EPYC), summing to 67 s.", "Together these used 79 vCPU-minutes."]}}